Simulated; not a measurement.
{"formula": "Bi2WO6", "space_group": "Pca2_1", "property": "point defect", "of": {"defect": "interstitial O"}, "method": {"name": "r²SCAN supercell at one k-point, searched from several starting structures in PBEsol, relaxed in VASP, given its energies by single points in our DFT code, corrected for its size, and set against HSE06's band edges", "program": "VASP 6.6.1 for the supercells' structures, with our DFT code for their energies, our DFT code for the band edges and the permittivity, and pydefect 0.10.1 for the correction", "known_error": "This sort of defect wasn't checked systematically, but donors' levels deeper than 0.1 eV were 0.4 eV from measured ones on average, and anion vacancies' 0.6 eV; formation energies were 0.5 eV off for Schottky and Frenkel pairs, nearly all in halides, and a like calculation of neutral oxygen vacancies was 0.8 eV off. All those tests but the oxygen vacancies' had VASP's energies for the supercells, and not our DFT code's. The cells weren't relaxed again in our DFT code, which would usually change the energies only slightly. A capture's relaxation and emission peak are more sensitive to that."}, "notes": ["Charges from +2 to −2 were calculated, in a supercell of 144 atoms whose images lie 11.0 Å apart. There, at one mean-value k-point, away from Γ, VASP relaxed 16 defect structures with PBEsol, and then, with r²SCAN, the best at each charge that the defect held. A relaxation stops, often at its first step in the second functional, once it is predicted to gain under 4 meV more in the first or 8 meV in the second, and that gain is counted. One that runs out of steps may have up to 50 meV left. The size correction (after Kumagai and Oba) uses a static permittivity of 34 to 49 by axis.", "Each charge's spin was chosen at a k-point that splits degenerate levels, and in PBEsol unless another came close there, so a higher one may be the true one. Only its likeliest places were calculated, so a lower one may have been missed. Only the nearest neighbours are listed, so longer bonds may be left out. In such a compound of Bi and W, HSE06's gap may be too wide as well as too narrow, and the levels' depths err with it. The edges' error also passes into the formation energies of charged states, and of those with a shallow or localised carrier."], "caution": "Some of these results are doubtful; see the notes after them.", "structure": {"cell": {"a": 5.48, "b": 16.569, "c": 5.5}, "sites": [["Bi", "4a", 0.0228, 0.0768, 0], ["Bi", "4a", 0.0242, 0.5768, 0.4917], ["W", "4a", -0.0042, 0.7503, 0.0297], ["O", "4a", 0.0701, 0.1422, 0.6092], ["O", "4a", 0.0755, 0.643, 0.0977], ["O", "4a", 0.2149, 0.7694, 0.7952], ["O", "4a", 0.2283, 0.2688, 0.8498], ["O", "4a", 0.2356, 1.0003, 0.2863], ["O", "4a", 0.2352, 0.5005, 0.7766]], "relaxed_in": "r²SCAN", "starting_structure": "a measured one from the Crystallography Open Database"}, "values": {"host_band_gap_eV": 3.35, "stable_charges": [2, 1, 0, -2], "transition_levels": [{"charges": "+2/+1", "above_valence_band_eV": 0.83, "below_conduction_band_eV": 2.52}, {"charges": "+1/0", "above_valence_band_eV": 1.23, "below_conduction_band_eV": 2.12}, {"charges": "0/-2", "above_valence_band_eV": 1.73, "below_conduction_band_eV": 1.62}], "formation_energy_with_fermi_level_at_valence_band_top_eV": {"+2": 0.75, "+1": 1.58, "0": 2.81, "-1": 4.71, "-2": 6.28}, "formation_energy_with_fermi_level_in_mid_gap_eV": 2.81, "growth_for_these_energies": {"favours_the_defect": "most", "chemical_potentials_from_elements_at_0_K_eV": {"O": -1.1}, "in_equilibrium_with": ["O₂ gas at 1000 K and 1 bar"]}, "opposite_growth": {"chemical_potentials_from_elements_at_0_K_eV": {"O": -2.43}, "in_equilibrium_with": ["elemental Bi", "solid Bi₂W₂O₉ from the Materials Project"], "adds_to_formation_energy_eV": 1.33}, "unpaired_electrons": {"+2": 0, "+1": 1, "0": 0, "-2": 0}, "capture_of_a_carrier": {"charge_before": -1, "captures": "electron", "zero_phonon_line_eV": 1.79, "relaxation_energy_eV": 1.47, "mean_phonon_energy_meV": 53, "huang_rhys_factor": 28.0, "classical_barrier_to_nonradiative_capture_eV": 0.02, "emission_peak_if_radiative_eV": null, "emission_width_at_300_K_eV": null}}, "ground_state": {"method": "r²SCAN", "program": "our DFT code", "energy_above_hull_meV_per_atom": 0, "magnetic_order": "none"}, "notes_on_the_results": {"notes": ["Aligned by the mean electrostatic potential, HSE06's valence-band top lies 0.54 eV below r²SCAN's, and its conduction-band bottom 0.33 eV above r²SCAN's, whose gap is 2.48 eV with the supercell's settings. These values leave out spin–orbit coupling, which narrows the ground state's gap by 0.03 eV. Unless it is said below, a deep level stays put while those edges move, so its depth changes by that edge's shift.", "The formation energies and levels are from single points in our DFT code with r²SCAN, at the same k-point, on the structures that VASP relaxed: the perfect cell's and the defect's at charges of +2, +1, 0, −1 and −2, and also as the trapped hole distorts it. The elements' energies are our DFT code's too, as the chemical potentials are. The structures, the spins, the orbitals that decide which states count and the relaxation that follows a capture are VASP's. So are r²SCAN's own gap and band edges above.", "The level (0/−2) takes more than one electron at once (negative U), and there the charge −1 lies 0.17 eV higher.", "At a charge of −2, it has 2 W at 1.92 to 2.14 Å and 1 O at 2.24 Å, and one O atom has moved 1.2 Å away from it. At a charge of 0, it has 1 O at 1.47 Å. At a charge of +1, with one unpaired electron and 72% of the atoms' spin on two O, it has 1 O at 1.38 Å. At a charge of +2, it has 1 O at 1.45 Å.", "From its element at 0 K, whatever else that would form, it costs 1.10 eV less.", "At a charge of −1 the defect can capture an electron from the conduction-band bottom, which frees 1.79 eV. The atoms then move, by 5.5 amu^½ Å in mass-weighted distance, and give 1.47 eV to phonons, so the emission peaks at 0.32 eV. Of that relaxation, 0.18 eV is the correction for the cell's size, mostly for the ions' polarisation beyond it. The motion and its forces are only those within the cell. By the forces that set off that motion, the phonons' mean energy is 53 meV, and so the Huang–Rhys factor is 28. That makes the band 0.66 eV wide at half its height in the cold, and 0.75 eV at 300 K. The two states' parabolas cross 0.02 eV up, which is the classical barrier to capture without light. Any error in HSE06's gap passes into these energies. This capture is at the level (−1/−2), 1.56 eV above the valence-band top and 1.79 eV below the conduction-band bottom. That isn't among the levels above, since the state at a charge of −1 misses being stable by 0.17 eV where it comes nearest. In that state, with one unpaired electron and 86% of the atoms' spin on two O, it has 1 W at 1.90 Å and 1 O at 2.00 Å, and one O atom has moved 1.0 Å away from it. Stiff modes rule the phonons' mean energy, so the Huang–Rhys factor is a lower bound. By these energies so much of what the capture frees goes to phonons that it would hardly give light, so its peak and width are only for information. In our tests in GaN, this method's emission peaks were 0.15 to 0.9 eV too low.", "Not every starting structure settled in the search for a distortion that traps a hole at a charge of −2, so a lower state at a charge of −1 may have been missed.", "These further numbers aren't settled. At a charge of −1 the search for a trapped hole found one that is bound by 1.47 eV, but its level reached the gap's other edge, where this method can't follow it. The distortion that traps the hole costs 1.20 eV, so that its light would peak at 0.68 eV.", "O₂ is taken as no richer than at 1000 K and 1 bar, and all else is at 0 K. With the Fermi level less than 0.22 eV below the conduction-band bottom its energy is below zero, so it would form until it had pushed the Fermi level back.", "The remaining notes are on the crystal's structure and ground state.", "Without spin–orbit coupling, a wide gap in r²SCAN of an oxide of Bi is typically within about 10% of the measured edge of absorption."]}, "run_times": {"this_property": ["Our DFT code, r²SCAN single point, 8 runs: from 54 s (36 atoms, 18 k-points) to 4.7 min (145 atoms, 1 k-point, charged cell) on 4 vCPUs (Intel Xeon), summing to 24 min.", "Our DFT code, HSE06 single point with band energies (36 atoms, 18 k-points, bands at 1 k-point): 3.6 min on 16 vCPUs (AMD EPYC).", "Our DFT code, r²SCAN single point with band energies, 2 runs (36 atoms, 36 k-points): 41 s (bands at 4 k-points) and 55 s (bands at 14 k-points) on 4 vCPUs.", "Our DFT code, r²SCAN DFPT Γ-point phonons, permittivity and Born charges with their ground state (36 atoms, 32 k-points, further k-points of its own for the field's response): 10 s on one H100 GPU.", "pydefect, finite-size charge corrections, 29 runs: 2 to 11 s each on 4 vCPUs, summing to 92 s.", "Its runs, timed or not, include those on the perfect crystal, and any on an element, but not those behind its hull of competing phases."]}}